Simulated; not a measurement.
{"formula": "Ca3Ge2P4", "space_group": "P2_1/c", "property": "point defect", "of": {"defect": "O on P's site", "site": ["P", "4e", 0.0049, 0.5592, 0.7502]}, "method": {"name": "HSE06 supercell at one k-point, with the atoms held where r²SCAN left them after a search in PBEsol, and corrected for its size", "program": "VASP 6.6.1, with our DFT code for the band gap and the permittivities, and pydefect 0.10.1 for the correction"}, "notes": ["Only the nearest neighbours are listed, so longer bonds may be left out."], "structure": {"cell": {"a": 7.127, "b": 17.474, "c": 7.056, "beta": 111.73}, "sites": [["Ca", "4e", 0.2157, 0.1831, 0.0117], ["Ca", "4e", 0.2571, 0.0607, 0.5115], ["Ca", "4e", 0.2622, 0.5596, 0.5043], ["Ge", "4e", 0.2092, 0.6259, 0.0303], ["Ge", "4e", 0.3187, 0.742, 0.9158], ["P", "4e", 0.0049, 0.5592, 0.7502], ["P", "4e", 0.0367, 0.6852, 0.224], ["P", "4e", 0.4905, 0.1974, 0.7731], ["P", "4e", 0.4998, 0.5661, 0.2448]], "relaxed_in": "r²SCAN", "starting_structure": "a measured one from the Crystallography Open Database"}, "values": {"host_band_gap_eV": 1.38, "stable_charges": [1, -1], "transition_levels": [{"charges": "+1/-1", "above_valence_band_eV": 0.91, "below_conduction_band_eV": 0.47}]}, "ground_state": {"method": "r²SCAN", "program": "our DFT code", "energy_above_hull_meV_per_atom": 0, "magnetic_order": "none"}, "notes_on_the_results": {"notes": ["Charges from +1 to −1 were calculated, in a supercell of 108 atoms whose images lie 11.7 Å apart. There, at one mean-value k-point, away from Γ, VASP relaxed 13 defect structures with PBEsol, and then, with r²SCAN, the best at each charge that the defect held. A relaxation stops, often at its first step in the second functional, once it is predicted to gain under 4 meV more in the first or 8 meV in the second, and that gain is counted. One that runs out of steps may have up to 50 meV left. The size correction (after Kumagai and Oba) uses a static permittivity of 15.0 to 16.5 by axis. Of three sites it is on the one that is lowest at a charge of +1, by 0.50 and 0.72 eV in PBEsol. Its other charges were started only there, and on another site its levels may differ. Of the four sites that P has, only three were calculated.", "VASP then ran HSE06 on three of the defect's structures and on the perfect cell, with the atoms held. Those are the states that were stable in r²SCAN or might become so, and the hybrid hasn't tested any other charge. The valence-band top is the perfect cell's highest level, moved by r²SCAN's step from its k-point to the true top, and the gap of 1.4 eV is HSE06's by our DFT code.", "As the Fermi level rises through the gap, the defect's charge goes from +1 to −1. (+1/−1) lies 0.91 eV above the valence-band top and 0.47 eV below the conduction-band bottom. It takes more than one electron at once (negative U), and there the charge 0 lies 0.43 eV higher by a hydrogen-like estimate.", "Counting from the valence-band top, the study from r²SCAN's energies, in the same gap, has (+1/−1) at 0.82 eV.", "At a charge of +1, it has 1 Ge at 1.85 Å, where P had 1 Ge at 2.29 Å, and lies 0.7 Å off the site. At a charge of −1, it has 4 Ca at 2.26 to 2.37 Å, where P had 1 Ge at 2.29 Å (of which 1 Ge is now 3.14 Å away), and lies 0.9 Å off the site, and 2 Ca atoms have moved 0.7 Å towards the defect's site.", "The remaining notes are on the crystal's structure and ground state.", "At its size, the gap in r²SCAN is typically 20 to 40% too narrow, by our tests, and can be under half the real one."], "on_the_method": {"known_error": "Twenty donors' levels were 0.13 eV from measured ones on average, but the eight deeper than 0.1 eV were 0.3 off and the worst 1.2."}}, "run_times": {"this_property": ["Our DFT code, r²SCAN single point (36 atoms, 12 k-points): 24 s on 4 vCPUs (AMD EPYC).", "Our DFT code, HSE06 single point (36 atoms, 12 k-points): 3.9 min on 32 vCPUs (AMD EPYC).", "Our DFT code, r²SCAN single point with band energies (36 atoms, 24 k-points, bands at 4 k-points): 21 s on 16 vCPUs (AMD EPYC).", "Our DFT code, r²SCAN DFPT Γ-point phonons, permittivity and Born charges with their ground state (36 atoms, 30 k-points, further k-points of its own for the field's response): 10 min on 16 vCPUs (AMD EPYC).", "pydefect, finite-size charge corrections, 23 runs: 2 to 9 s each on 4 vCPUs, summing to 97 s.", "Its runs, timed or not, include those on the perfect crystal, and the semilocal search for the defect's structures."]}}